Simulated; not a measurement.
{"formula": "Cu2In2SeS3", "space_group": "C2", "property": "point defect", "of": {"defect": "Cr on Cu's site"}, "method": {"name": "DD-RSH-CAM supercell at one k-point, with the atoms held where r²SCAN left them after a search in PBEsol, and corrected for its size", "program": "VASP 6.6.1, with our DFT code for the band gap and the permittivities, and pydefect 0.10.1 for the correction", "known_error": "Only four levels of V to Ni in semiconductors were checked, which were 0.5 eV from measured ones on average and up to 1.2."}, "notes": ["Those differ slightly, which adds to the error of any difference between the runs, and can by itself fail a check.", "Charges from +3 to −1 were calculated, in a supercell of 48 atoms whose images lie 10.5 Å apart. There, at one mean-value k-point, away from Γ, VASP relaxed 26 defect structures with PBEsol, and then, with r²SCAN, the best at each charge that the defect held. A relaxation stops, often at its first step in the second functional, once it is predicted to gain under 4 meV more in the first or 8 meV in the second, and that gain is counted. One that runs out of steps may have up to 50 meV left. The size correction (after Kumagai and Oba) uses a static permittivity of 11.1 to 11.9 by axis, from our DFT code's perturbation theory with r²SCAN. That functional gives this crystal a direct gap of only 0.29 eV, so the permittivity is a rough one, from a coarse k-mesh that avoids the points of high symmetry.", "Only the nearest neighbours are listed, so longer bonds may be left out.", "The remaining notes are on the crystal's structure and ground state.", "r²SCAN puts Cu's and Ag's filled d levels too high, so such a compound's gap is typically 0.6 to 1.1 eV too narrow, and can close."], "structure": {"cell": {"a": 12.565, "b": 5.593, "c": 5.586, "beta": 116.28}, "sites": [["Cu", "4c", 0.1324, 0, 0.3984], ["In", "4c", 0.1263, 0.4805, 0.8717], ["Se", "2a", 0, 0.7727, 0], ["S", "2b", 0, 0.2086, 0.5], ["S", "4c", 0.25, 0.7368, 0.7243]], "relaxed_in": "r²SCAN", "starting_structure": "a calculated one from the Open Quantum Materials Database"}, "values": {"host_band_gap_eV": 1.5, "stable_charges": null, "transition_levels": [{"charges": "+3/+1", "above_valence_band_eV": null, "below_conduction_band_eV": null}, {"charges": "+1/0", "above_valence_band_eV": null, "below_conduction_band_eV": null}]}, "ground_state": {"method": "r²SCAN", "program": "our DFT code", "energy_above_hull_meV_per_atom": 3, "magnetic_order": "none"}, "notes_on_the_results": {"notes": ["VASP then ran DD-RSH-CAM on four of the defect's structures and on the perfect cell, with the atoms held. Those are the states that were stable in r²SCAN or might become so, and the hybrid hasn't tested any other charge. The valence-band top is the perfect cell's highest level, moved by r²SCAN's step from its k-point to the true top, and the gap of 1.5 eV is DD-RSH-CAM's by our DFT code. DD-RSH-CAM's share of exact exchange falls from 100% at short range to 10% at long range, which is the inverse of the crystal's electronic permittivity, and is half way between at 0.4 Å. In our tests DD-RSH-CAM gives Cu₂O its measured gap, but makes those of CuCl, CuBr and CuI 0.5 to 0.8 eV too wide.", "As the Fermi level rises through the gap, the defect's charge seems to go from +3 to +1, then 0. (+3/+1) isn't settled: at a charge of +2, a further electron may well be held like the one before it, but this method can't show by how much. Whatever that state's energy, the charges +3 and +1 cross 0.42 eV above the valence-band top and 1.08 eV below the conduction-band bottom. The charge of +1 may not be stable at all, since the state at a charge of +2 may lie lower. (+1/0) isn't settled: at a charge of 0, a further electron may well be held like the one before it, but this method can't show by how much. It isn't known whether the defect can turn negative.", "Counting from the valence-band top, the study from r²SCAN's energies, in HSE06's gap of 1.1 eV, has (+1/0) at 0.92 eV. That puts (+1/0) 0.16 eV below HSE06's conduction-band bottom.", "At a charge of +3, with two unpaired electrons and 63% of the atoms' spin on one Cr, it has 3 S at 2.35 Å and 1 Se at 2.48 Å, where Cu had 3 S at 2.30 Å and 1 Se at 2.46 Å. At a charge of +1, with four unpaired electrons and 96% of the atoms' spin on one Cr, it has 3 S at 2.37 to 2.42 Å and 1 Se at 2.55 Å, where Cu had 3 S at 2.30 Å and 1 Se at 2.46 Å.", "In DD-RSH-CAM some of the charge is in a band at a charge of +2, so that state is left out.", "Where Cr has a partly filled d or f shell, its levels are less sure, since its structures and spins are r²SCAN's, and a hybrid too can misplace such a shell. At a charge of +3 the host's own atoms have taken moments in the hybrid, which the runs without spin lack. That can make it far too stable, so these levels and energies can't be trusted.", "These further numbers aren't settled. A state at a charge of +2 isn't counted, since some of the charge is in a band. If it is counted, then by DD-RSH-CAM's own states, at +3, +2, +1 and 0, the metastable (+3/+2) lies 0.59 eV below the conduction-band bottom, and (+1/0) lies 0.08 eV inside the conduction band. The energy of so spread a hole depends on the cell. At its one k-point, the perfect crystal's highest filled level lies 0.08 eV below the valence-band top, and the hole gains up to 0.19 eV by exchange with itself."]}, "run_times": {"this_property": ["Our DFT code, r²SCAN DFPT permittivity and Born charges with their ground state (8 atoms, 216 k-points, 1,617-point k-mesh for the density and further k-points of its own for the field's response): 8 s on one H100 GPU.", "Our DFT code, RPA@r²SCAN dielectric matrix at one q-point with its ground state (8 atoms, 4 k-points, 734 empty bands, 150 eV screening cutoff): 14 s on 16 vCPUs (AMD EPYC).", "Our DFT code, DD-RSH-CAM single point (8 atoms, 100 k-points): 2.0 min on 16 vCPUs (AMD EPYC).", "Our DFT code, r²SCAN single point (8 atoms, 48 k-points): 8 s on 4 vCPUs (AMD EPYC).", "Our DFT code, HSE06 single point (8 atoms, 100 k-points): 77 s on 16 vCPUs (AMD EPYC).", "Our DFT code, r²SCAN single point with band energies (8 atoms, 135 k-points, bands at 4 k-points): 17 s on 4 vCPUs (AMD EPYC).", "Our DFT code, r²SCAN DFPT permittivity and Born charges with their ground state (8 atoms, 48 k-points): 1.9 min on 16 vCPUs (AMD EPYC).", "Our DFT code, r²SCAN DFPT Γ-point phonons with their ground state (8 atoms, 48 k-points): 12 min on 16 vCPUs (AMD EPYC).", "pydefect, finite-size charge corrections, 29 runs: 1 to 2 s each on 4 vCPUs, summing to 55 s.", "Its runs, timed or not, include those on the perfect crystal, and the semilocal search for the defect's structures."]}}